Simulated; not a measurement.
{"formula": "YCo3P2", "space_group": "C2/m", "property": "Bader charges", "method": {"name": "r²SCAN, with Bader's analysis of the density", "program": "our DFT code", "known_error": "In our tests on over 100 crystals, our DFT code's and VASP's mean charges of an element differed by 0.01 e in the median, and by about 0.3 e at most, in perchlorates, where our DFT code's match a calculation with all the electrons."}, "notes": ["Sites are numbered by element in the order of the structure's list, and are given only where an element's atoms differ by 0.05 e or more.", "A Bader charge is not an oxidation state: in a salt it's usually smaller, and in an alloy it also counts how the atoms share the space.", "Our own script averages the atoms' charges, and gives any maximum of the density on a bond between two like atoms of a non-metal or metalloid to those atoms.", "Electrons between the atoms, as in an electride, count as an atom's unless the density has a maximum there.", "The remaining notes are on the crystal's structure and ground state.", "r²SCAN puts the magnetic metals Cr, Fe and Co too low in energy beside many of their compounds, so one that has been made can seem unstable, most of all where that element is among its competing phases."], "caution": "The crystal's structure or ground state is in some doubt; see the notes after the results.", "values": {"mean_charges_e": {"Y": 1.72, "Co": -0.02, "P": -0.83}, "charges_of_unlike_sites_e": {"Co1": -0.02, "Co2": 0.0, "Co3": 0.0, "Co4": -0.01, "Co5": -0.07, "P1": -0.87, "P2": -0.67, "P3": -0.97}, "mean_basin_volumes_Å3": {"Y": 13.2, "Co": 11.2, "P": 15.2}}, "structure": {"cell": {"a": 14.753, "b": 3.633, "c": 9.035, "beta": 106.8}, "sites": [["Y", "2a", 0, 0, 0], ["Y", "4i", 0.1551, 0, 0.6977], ["Co", "2d", 0, 0.5, 0.5], ["Co", "4i", 0.0476, 0, 0.3366], ["Co", "4i", 0.2179, 0, 0.3949], ["Co", "4i", 0.3222, 0, 0.034], ["Co", "4i", 0.373, 0, 0.7883], ["P", "4i", 0.1988, 0, 0.1324], ["P", "4i", 0.3596, 0, 0.5462], ["P", "4i", 0.4679, 0, 0.2245]], "relaxed_in": "r²SCAN", "starting_structure": "a calculated one from the Alexandria database"}, "ground_state": {"method": "r²SCAN", "program": "our DFT code", "energy_above_hull_meV_per_atom": 44, "magnetic_order": "ferrimagnetic", "kind_of_order_is_decided_in_this_method": false}, "notes_on_the_results": {"notes": ["The remaining notes are on the crystal's structure and ground state.", "Another structure of this formula, one from the Materials Project in space group Pmmn, lies 36 meV per atom below the crystal.", "DFT often gives a metal weak moments that the real one lacks, so this one's may not be real."]}, "run_times": {"this_property": ["Our DFT code, r²SCAN single point with Bader charges (18 atoms, 480 k-points, spin-polarised): 4.2 min on 16 vCPUs (Intel Xeon)."]}}